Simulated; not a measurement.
{"formula": "Ba2NiSbN", "space_group": "P4/mmm", "property": "plasma frequency and Fermi velocity", "method": {"name": "r²SCAN+rVV10", "program": "The DFT code and BoltzTraP2 26.3.1", "known_error": "In our tests on 28 metals, its plasma frequencies missed the measured ones by 13% in the median and were mostly too high, most of all in the magnets Fe and FeSn, at 1.7 and 2.6 times the measured."}, "notes": ["BoltzTraP2 interpolated the bands from 392 irreducible k-points. The sums over the Fermi surface are at 300 K, without spin–orbit coupling. The plasma frequency is Drude's, unscreened. All electrons are taken to have one mean free path λ, which isn't calculated. Correlations that make electrons heavier are left out."], "caution": "Some of these results are doubtful; see the notes after them.", "values": {"plasma_frequency_eV": 3.94, "rms_fermi_velocity_1e5_m_per_s": 6.85, "resistivity_times_mean_free_path_1e-16_ohm_m2": 23.0, "lowest_plasma_frequency_eV": 0.8, "highest_plasma_frequency_eV": 6.72, "resistivity_times_mean_free_path_along_best_axis_1e-16_ohm_m2": 7.95, "resistivity_times_mean_free_path_along_worst_axis_1e-16_ohm_m2": 431}, "structure": {"cell": {"a": 6.026, "c": 3.523}, "sites": [["Ba", "2e", 0, 0.5, 0.5], ["Ni", "1a", 0, 0, 0], ["Sb", "1c", 0.5, 0.5, 0], ["N", "1b", 0, 0, 0.5]], "relaxed_in": "r²SCAN+rVV10", "starting_structure": "a calculated one from the Alexandria database"}, "ground_state": {"method": "r²SCAN+rVV10", "program": "dft", "energy_above_hull_meV_per_atom": 89, "magnetic_order": "none"}, "notes_on_the_results": {"notes": ["The plasma frequency is 0.80 eV in the ab plane and 6.72 along c, with a root mean square of 3.94. On their own k-mesh, these sums have 0.32 states per eV and atom at the Fermi level.", "The resistivity times λ is 431 × 10⁻¹⁶ Ω m² in the ab plane and 7.95 along c, with a harmonic mean of 23.0.", "Its free electrons move almost only along one direction. Such a metal often opens a gap by a Peierls distortion, which needs a larger cell or less symmetry than the relaxation allows."]}, "run_times": {"this_property": ["r²SCAN+rVV10 single point with band energies, 2 runs (5 atoms, 350 k-points): 18 s (bands at 74 k-points) and 18 s (bands at 165 k-points) on 4 vCPUs (Intel Xeon).", "r²SCAN+rVV10 single point with band energies, 3 runs (5 atoms, 350 k-points): from 7 s (bands at 392 k-points) to 12 s (bands at 320 k-points) on 16 vCPUs, summing to 27 s.", "BoltzTraP2, band interpolation and Boltzmann transport, 3 runs (5 atoms, 3 bands): from 3 s (74 irreducible k-points) to 4 s (392 irreducible k-points) on 4 vCPUs (Intel Xeon), summing to 10 s.", "Together these used 10 vCPU-minutes."]}}